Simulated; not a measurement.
{"formula": "Sr2Mn2O4Te", "space_group": "Pnma", "property": "band gap and magnetic moments under pressure", "method": {"name": "r²SCAN, from cells of slightly less and more volume with the shape and atoms relaxed, at 0 K", "program": "dft", "known_error": "In our tests of r²SCAN on nine mostly stiff crystals without moments, the gap's dE/d ln V was on average 1.0 eV from the measured one and its dE/dP 7 meV per GPa, though a soft crystal's error per GPa can be many times that, and those tests say nothing of a magnet's slopes."}, "notes": ["The slopes leave out spin–orbit coupling, which can change them.", "The remaining notes are on the crystal's structure and ground state.", "r²SCAN can choose the wrong magnetic order, or give one to a crystal that really has none."], "caution": "Some of these results are doubtful; see the notes after them.", "values": {"gap_slope_with_pressure_meV_per_GPa": -3.7, "gap_slope_with_log_volume_eV": 0.26, "least_direct_gap_slope_with_log_volume_eV": 0.26, "log_moment_slope_with_log_volume": 0.19, "hydrostatic_bulk_modulus_GPa": 71.9}, "structure": {"cell": {"a": 9.604, "b": 10.443, "c": 6.35}, "sites": [["Sr", "8d", 0.1271, 0.0431, 0.2373], ["Mn", "4c", 0.1256, 0.25, 0.7363], ["Mn", "4c", 0.3795, 0.25, 0.5427], ["O", "8d", 0.0249, 0.1296, 0.9008], ["O", "8d", 0.2327, 0.1279, 0.5795], ["Te", "4c", 0.3804, 0.25, 0.0832]], "relaxed_in": "r²SCAN", "starting_structure": "a guess, made by putting other elements into another crystal's structure, and relaxing or resizing it with learned potentials"}, "ground_state": {"method": "r²SCAN", "program": "dft", "energy_above_hull_meV_per_atom": 0, "band_gap_eV": 1.25, "band_gap_with_spin_orbit_eV": 1.24, "magnetic_order": "antiferromagnetic"}, "notes_on_the_results": {"notes": ["With 2% less and more volume (steps of 0.02 in ln V), and the shape and atoms relaxed, in the same magnetic order, the pressure changes by +1.51 and −1.36 GPa, which is a bulk modulus of 71.9 GPa. Each 1% of volume changes a by 0.34%, b by 0.32% and c by 0.34%.", "The r²SCAN gap changes by −6 meV when squeezed and by +5 meV when stretched, so dE/d ln V is 0.26 eV and dE/dP is −3.7 meV per GPa.", "The gap stays direct, so the least direct gap has nearly the same slope.", "The integral of the spin density's size, which is 0.88 μB per atom, changes by −0.39% when squeezed and by +0.37% when stretched, so d ln m/d ln V is 0.19.", "A slope of under 1 eV in the volume is within the method's error, so even its sign is unsure.", "The remaining notes are on the crystal's structure and ground state.", "Without a U, the gap in r²SCAN of a compound with moments on an open d shell can be several times too narrow."]}, "run_times": {"this_property": ["r²SCAN relaxation in a fixed cell, 6 runs (36 atoms, 60 k-points, spin-polarised): from 1.9 min (3 steps) to 6.1 min (4 steps) on 16 vCPUs (Intel Xeon), summing to 20 min.", "r²SCAN single point with band energies, 3 runs (36 atoms, 60 k-points, bands at 69 k-points, spin-polarised): 1.9 to 2.8 min each on 16 vCPUs (Intel Xeon), summing to 6.7 min.", "Together these used 7.1 vCPU-hours."]}}